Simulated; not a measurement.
{"formula": "CsNa2YCl6", "space_group": "R3", "property": "band gap", "method": {"name": "HSE06, without phonons or spin–orbit coupling, but for the values that name the coupling", "program": "dft"}, "notes": ["Coordinates of k are in the reciprocal axes of the conventional cell."], "values": {"band_gap_eV": 6.57, "gap_type": "indirect", "valence_top_at": "zone-boundary point k = (0, 0, 1.5)", "conduction_bottom_at": "Γ", "least_direct_gap_eV": 6.61, "least_direct_gap_at": "Γ", "band_gap_with_spin_orbit_eV": 6.52}, "structure": {"cell": {"a": 7.12, "c": 19.547}, "sites": [["Cs", "3a", 0, 0, 0], ["Na", "3a", 0, 0, 0.2143], ["Na", "3a", 0, 0, 0.7357], ["Y", "3a", 0, 0, 0.5428], ["Cl", "9b", 0.0042, 0.3232, 0.4736], ["Cl", "9b", 0.1307, 0.7837, 0.2988]], "relaxed_in": "r²SCAN+rVV10", "starting_structure": "a calculated one from the Alexandria database"}, "ground_state": {"method": "r²SCAN+rVV10", "program": "dft", "energy_above_hull_meV_per_atom": 50, "band_gap_eV": 5.68, "magnetic_order": "none"}, "notes_on_the_results": {"notes": ["The gap with spin–orbit coupling is HSE06's, less the 0.05 eV that the coupling takes from the gap in r²SCAN on this structure."], "on_the_method": {"known_error": "In our tests on 19 halides to which it gave over 6 eV, HSE06 was 2 eV narrower than the measured gap on average."}}, "run_times": {"this_property": ["HSE06 single point with band energies (10 atoms, 25 k-points, bands at 5 k-points): 37 s on 16 vCPUs (Intel Xeon).", "r²SCAN single point, 2 runs (10 atoms): 10 s (50 k-points) and 17 s (162 k-points) on 4 vCPUs (Intel Xeon).", "r²SCAN single point with band energies, 3 runs (10 atoms, 50 k-points): from 14 s (bands at 15 k-points) to 26 s (bands at 59 k-points) on 4 vCPUs (Intel Xeon), summing to 59 s.", "r²SCAN+SOC single point with band energies (10 atoms, 50 k-points, with a search for the band edges over many further k-points): 41 s on 16 vCPUs (Intel Xeon).", "Together these used 27 vCPU-minutes.", "Of these, the runs added for a study of the band edges with spin–orbit coupling (methods run: r²SCAN, r²SCAN+SOC) used 17 vCPU-minutes.", "A calculation may also rest on runs that weren't added for it."]}}